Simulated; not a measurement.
{"formula": "Hg2Tl6Sb", "space_group": "P-62m", "property": "orbital make-up of the electronic states", "method": {"name": "r²SCAN, with Löwdin's projections of the states", "program": "our DFT code", "known_error": "In our tests on 61 crystals, our DFT code and VASP agreed within 0.05 eV on a centre and 1 point on a share nine times in ten, but another choice of orbitals often changes a share by 10 to 60% of itself, and typically moves a centre by 0.1 eV, or by 0.3 for an early metal's d and 0.7 for a metal's p."}, "notes": ["Our DFT code projects the states on free atoms' orbitals, made orthogonal by Löwdin's method, and our own script averages over energy, so counts and shares are approximate.", "A shell's centre is the mean energy of the middle 80% of its filled states, over all its element's atoms, and its marks are the means around their 10% and 90% points. Its count includes its share of the bonds, so a formally empty shell has one too.", "Energies are from the Fermi level, and states are counted down to −17 eV. A shell may have gaps between its marks, so its centre is a mean and needn't be a level. Weight in a distant band can pull a mark far out, and the centre too.", "Densities of states are of both spins, and are converged to about 5%, except beside narrow peaks and in dips. Those at the Fermi level are averaged over about 0.1 eV, so beside a steep edge they take in its tail.", "The rest of the states lies in shells that aren't named, such as most elements' outer s, or in no orbital, as between the atoms. Most metals' empty p shells aren't projected on, so their neighbours' counts and shares take in part of that weight.", "These states are calculated without spin–orbit coupling, which would split Hg 5d, Sb 5p and Tl 6p."], "structure": {"cell": {"a": 8.507, "c": 4.404}, "sites": [["Hg", "2c", "1/3", "2/3", 0], ["Tl", "3f", 0.266, 0, 0], ["Tl", "3g", 0.6005, 0, 0.5], ["Sb", "1b", 0, 0, 0.5]], "relaxed_in": "r²SCAN", "starting_structure": "a calculated one from the Alexandria database"}, "values": {"filled_shells": {"Hg 5d": {"electrons_per_atom": 9.9, "centre_eV": -7.38, "lower_mark_eV": -7.6, "upper_mark_eV": -6.9}, "Tl 6s": {"electrons_per_atom": 1.7, "centre_eV": -5.8, "lower_mark_eV": -8.3, "upper_mark_eV": -2.3}, "Tl 6p": {"electrons_per_atom": 1.5, "centre_eV": -3.3, "lower_mark_eV": -8.6, "upper_mark_eV": -0.4}, "Sb 5s": {"electrons_per_atom": 1.6, "centre_eV": -8.97, "lower_mark_eV": -11.5, "upper_mark_eV": -4.8}, "Sb 5p": {"electrons_per_atom": 3.3, "centre_eV": -2.72, "lower_mark_eV": -7.3, "upper_mark_eV": -0.8}}, "states_at_the_fermi_level_per_eV_per_atom": 0.26, "mean_states_per_eV_per_atom_in_ranges_from_the_fermi_level": {"−1.5 to 0 eV": 0.41, "−0.3 to 0 eV": 0.32, "0 to 0.3 eV": 0.34, "0 to 1.5 eV": 0.48}, "shares_at_the_fermi_level_percent": {"Tl 6p": 71, "Tl 6s": 10, "Sb 5p": 8, "Hg 5d": 1, "Sb 5s": 1, "the rest": 10}, "states_at_the_fermi_level_per_eV_per_atom_of_its_element": {"Hg 5d": 0.009, "Tl 6s": 0.04, "Tl 6p": 0.28, "Sb 5s": 0.015, "Sb 5p": 0.18}}, "ground_state": {"method": "r²SCAN", "program": "our DFT code", "energy_above_hull_meV_per_atom": 9, "magnetic_order": "none"}, "notes_on_the_results": {"notes": ["Within 1.5 eV of the Fermi level the density of states, per eV and atom and averaged over about 0.1 eV, is highest (0.62) at +0.70 eV. Within 1.5 eV of the Fermi level it is lowest (0.26) at the Fermi level."]}, "run_times": {"this_property": ["Our DFT code, r²SCAN single point with density of states (9 atoms, 200 k-points, 1,215-point k-mesh for the density of states): 44 s on 16 vCPUs (Intel Xeon)."]}}